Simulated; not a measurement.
{"formula": "Ca2InMoO6", "space_group": "C2/m", "property": "electric field gradients and quadrupole couplings", "method": {"name": "r²SCAN+U (U = 2.7 eV on Mo)", "program": "dft", "known_error": "In our tests on 74 crystals, none a known magnet or with a U, 83 quadrupole couplings lay typically 10% from the measured ones, but small ones can be far off, and in four salts with nearly degenerate d orbitals Fe's Mössbauer splittings were mostly 1.6 to 3 times too large."}, "notes": ["The gradients are for atoms at rest. Vzz is the tensor's principal value of largest size. A coupling is the size of eQVzz/h, for the isotope's tabulated quadrupole moment Q (Stone, IAEA, INDC(NDS)-0833, 2021). A site's number counts its element's sites in the structure's order.", "Spin–orbit coupling is left out, which can move the gradients at and beside In. In our tests it moved some heavy elements' by next to nothing, and Bi's in Bi₂Se₃ by over half.", "The gradients are those of the magnetic state, whose order, uneven filling of the orbitals or slight distortion can give a site a gradient or an asymmetry that the structure's symmetry forbids. Where it makes a site's atoms differ, the largest is given. An NQR line leaves out the hyperfine field of that order, which would split it.", "The remaining notes are on the crystal's structure and ground state.", "The gap in r²SCAN+U may be too narrow, but a U on Mo or W can also open a gap in a crystal that is really a metal.", "r²SCAN+U can choose the wrong magnetic order, or give one to a crystal that really has none.", "A U can give moments to a compound with one d electron that really has none, as it does the metal SrVO₃, and VO₂, whose ions really pair."], "caution": "The crystal's structure or ground state is in some doubt; see the notes after the results.", "structure": {"cell": {"a": 9.661, "b": 5.677, "c": 5.614, "beta": 125.44}, "sites": [["Ca", "4i", 0.2495, 0, 0.7205], ["In", "2a", 0, 0, 0], ["Mo", "2d", 0, 0.5, 0.5], ["O", "4i", 0.2707, 0, 0.1596], ["O", "8j", 0.0644, 0.2566, 0.3218]], "relaxed_in": "r²SCAN+U (U = 2.7 eV on Mo)", "starting_structure": "a calculated one from the Alexandria database"}, "values": {"sites": {"Ca": {"Vzz_1e21_V_per_m2": -1.87, "asymmetry": 0.34, "isotope": "43Ca", "quadrupole_coupling_size_MHz": 1.85, "highest_NQR_line_MHz": 0.391}, "In": {"Vzz_1e21_V_per_m2": 9.24, "asymmetry": 0.26, "Vzz_axis": "towards a neighbouring O", "isotope": "115In", "quadrupole_coupling_size_MHz": 172, "highest_NQR_line_MHz": 28.6}, "Mo": {"Vzz_1e21_V_per_m2": 6.43, "asymmetry": 0.23, "isotope": "95Mo", "quadrupole_coupling_size_MHz": 3.42, "highest_NQR_line_MHz": 1.02}, "O1": {"Vzz_1e21_V_per_m2": 2.64, "asymmetry": 0.56, "isotope": "17O", "quadrupole_coupling_size_MHz": 1.63, "highest_NQR_line_MHz": 0.465}, "O2": {"Vzz_1e21_V_per_m2": 5.87, "asymmetry": 0.39, "isotope": "17O", "quadrupole_coupling_size_MHz": 3.63, "highest_NQR_line_MHz": 1.06}}}, "ground_state": {"method": "r²SCAN+U", "program": "dft", "energy_above_hull_meV_per_atom": 51, "magnetic_order": "antiferromagnetic"}, "notes_on_the_results": {"notes": ["By Löwdin's projections, In's p orbital along the axis of Vzz holds 0.41 electrons, and the two across it 0.43 each on average. These counts move charge from anions to cations, so they compare only between sites with like neighbours, and to about 0.03 electron. In our tests an imbalance of under 0.2 electron followed the gradient poorly.", "The remaining notes are on the crystal's structure and ground state.", "The electrons with a U may settle in several states, and this is the lowest that a search found in this cell."]}, "run_times": {"this_property": ["r²SCAN+U single point with electric field gradients (20 atoms, 196 k-points, spin-polarised): 84 s on 16 vCPUs (Intel Xeon).", "r²SCAN+U single point (20 atoms, 196 k-points, spin-polarised): 1.8 min on 16 vCPUs (Intel Xeon).", "Together these used 51 vCPU-minutes."]}}